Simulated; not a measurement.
{"formula": "Bi2ZnO5", "space_group": "Pbca", "property": "effective masses", "method": {"name": "r²SCAN without spin–orbit coupling or phonons, as the bare bands' conductivity masses, averaged over each edge's carriers at 300 K", "program": "The DFT code and BoltzTraP2 26.3.1"}, "notes": ["A carrier's mass is the harmonic mean over directions.", "The distance to the next band is the least at one k-point, among the states within 0.1 eV of the edge.", "The remaining notes are on the crystal's structure and ground state.", "The gap of an oxide of Zn, Cd, In or tetravalent Sn in r²SCAN is often half the real one."], "caution": "Some of these results are doubtful; see the notes after them.", "values": {"electron_mass_mₑ": 0.43, "electron_masses_by_direction_mₑ": {"along a": 0.41, "along c": 0.43, "along b": 0.45}, "electron_density_of_states_mass_mₑ": 0.41, "effective_density_of_conduction_states_at_300_K_per_cm3": 6.5e+18, "conduction_bottom_at": "Γ", "distance_to_the_next_conduction_band_eV": 0.31, "hole_mass_mₑ": 6.2, "hole_masses_by_direction_mₑ": {"along a": 3.3, "along c": 7.2, "along b": 27}, "hole_density_of_states_mass_mₑ": 6.3, "effective_density_of_valence_states_at_300_K_per_cm3": 4e+20, "valence_top_at": "Γ", "distance_to_the_next_valence_band_eV": 0.0}, "structure": {"cell": {"a": 5.524, "b": 16.029, "c": 10.074}, "sites": [["Bi", "8c", 0.1137, 0.2497, 0.1361], ["Bi", "8c", 0.1118, 0.0631, 0.3828], ["Zn", "8c", 0.0533, 0.1007, 0.8588], ["O", "8c", 0.09, 0.5098, 0.2751], ["O", "8c", 0.0267, 0.6767, 0.1909], ["O", "8c", 0.184, 0.5524, 0.9837], ["O", "8c", 0.1771, 0.6367, 0.5061], ["O", "8c", 0.3142, 0.1733, 0.7749]], "relaxed_in": "r²SCAN", "starting_structure": "a calculated one from the Materials Project"}, "ground_state": {"method": "r²SCAN", "program": "dft", "energy_above_hull_meV_per_atom": 33, "magnetic_order": "none"}, "notes_on_the_results": {"notes": ["The gap of these bands, 0.74 eV, is well under HSE06's with spin–orbit coupling, 1.40, so their edges may be other states than the real ones, or have other shapes.", "The remaining notes are on the crystal's structure and ground state.", "The crystal's relaxation moved far from the starting structure.", "The ground state's band edges weren't searched for again with spin–orbit coupling, so its gap with that may be too wide."], "on_the_method": {"known_error": "We have no test on bands as narrow as its holes', whose masses depend strongly on the functional, and whose real carriers often hop as small polarons."}}, "run_times": {"this_property": ["r²SCAN single point with band energies, 6 runs (64 atoms, 30 k-points): from 29 s (bands at 18 k-points) to 5.1 min (bands at 320 k-points) on 16 vCPUs, summing to 15 min.", "BoltzTraP2, band interpolation and Boltzmann transport (64 atoms, 10 bands, 291 irreducible k-points): 5 s on 4 vCPUs (AMD EPYC).", "Together these used 3.9 vCPU-hours."]}}